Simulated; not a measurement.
{"formula": "GeSi2As3", "space_group": "C2/m", "property": "point defect", "of": {"defect": "C on As's site", "site": ["As", "4i", 0.3344, 0, 0.3269]}, "method": {"name": "HSE06 supercell at one k-point, with the atoms held where r²SCAN+rVV10 left them after a search in PBEsol, and corrected for its size", "program": "VASP 6.6.1, with our DFT code for the band gap and the permittivities, our DFT code for the step to the valence-band top, and pydefect 0.10.1 for the correction", "known_error": "Only two deep acceptors' levels were checked, which were 0.06 and 0.13 eV deeper than measured. Any check of this hybrid's levels against measurement, here or in the notes, used r²SCAN's step from the supercell's highest filled level to the valence-band top. None was repeated with the hybrid's own step, which is used here. That step is calculated in our DFT code, and is taken to be the same in VASP."}, "notes": ["Only the nearest neighbours are listed, so longer bonds may be left out."], "caution": "Some of these results are doubtful; see the notes after them.", "structure": {"cell": {"a": 16.132, "b": 3.707, "c": 9.63, "beta": 105.05}, "sites": [["Ge", "4i", 0.0682, 0, 0.0923], ["Si", "4i", 0.262, 0, 0.7066], ["Si", "4i", 0.3683, 0, 0.582], ["As", "4i", 0.0388, 0, 0.3325], ["As", "4i", 0.3344, 0, 0.3269], ["As", "4i", 0.3426, 0, 0.9507]], "relaxed_in": "r²SCAN+rVV10", "starting_structure": "a calculated one from the Open Quantum Materials Database"}, "values": {"host_band_gap_eV": 1.25, "stable_charges": [0, -1], "transition_levels": [{"charges": "0/-1", "above_valence_band_eV": null, "below_conduction_band_eV": null}]}, "ground_state": {"method": "r²SCAN+rVV10", "program": "our DFT code", "energy_above_hull_meV_per_atom": 0, "magnetic_order": "none"}, "notes_on_the_results": {"notes": ["Charges from +1 to −1 were calculated, in a supercell of 48 atoms whose images lie 9.8 Å apart. There, at one mean-value k-point, away from Γ, VASP relaxed ten defect structures with PBEsol, and then, with r²SCAN+rVV10, the best at each charge that the defect held. A relaxation stops, often at its first step in the second functional, once it is predicted to gain under 4 meV more in the first or 8 meV in the second, and that gain is counted. One that runs out of steps may have up to 50 meV left. The size correction (after Kumagai and Oba) uses a static permittivity of 8.8 to 12.5 by axis. Of three sites it is on the one that is lowest at a charge of −1, by 0.60 and 0.76 eV in PBEsol. Its other charges were started only there, and on another site its levels may differ.", "VASP then ran HSE06 on three of the defect's structures and on the perfect cell, with the atoms held. Those are the states that were stable in r²SCAN or might become so, and the hybrid hasn't tested any other charge. The valence-band top is the perfect cell's highest level, moved by HSE06's own step from its k-point to the true top, and the gap of 1.3 eV is HSE06's by our DFT code. The step from the perfect cell's highest filled level to the valence-band top is 0.33 eV, by two HSE06 runs in our DFT code on r²SCAN+rVV10's structures: the perfect supercell at its one k-point, and the crystal's own cell on a k-mesh. Having only one k-point shifts that level, usually downwards through the exact exchange, and counting the step from it cancels that error.", "A carrier that is widely spread in r²SCAN isn't shown to be localised in the hybrid. In so small a cell its exchange with itself and the size correction then make its level too deep, so that isn't settled. In our tests such acceptors came out 0.15 to 0.35 eV deeper than measured.", "As the Fermi level rises through the gap, the defect's charge goes from 0 to −1. (0/−1) isn't settled, and came out 0.39 eV above the valence-band top and 0.86 eV below the conduction-band bottom. No positive state was found to be stable in the gap (though the crossing (+1/0) lies only 0.19 eV inside the valence band).", "Counting from the valence-band top, the study from r²SCAN+rVV10's energies, in the same gap, has (0/−1) at 0.26 eV.", "At a charge of −1, it has 3 Si at 1.84 Å, where As had 3 Si at 2.38 Å, and lies 0.8 Å off the site. At a charge of 0, with one unpaired electron and 43% of the atoms' spin on one C, it has 3 Si at 1.85 Å, where As had 3 Si at 2.38 Å, and lies 0.9 Å off the site.", "The remaining notes are on the crystal's structure and ground state.", "At its size, the gap in r²SCAN+rVV10 is typically 20 to 40% too narrow, by our tests, and can be under half the real one."]}, "run_times": {"this_property": ["Our DFT code, r²SCAN single point, 2 runs (12 atoms): 7 s (36 k-points) and 13 s (144 k-points) on 4 vCPUs (AMD EPYC).", "Our DFT code, r²SCAN single point with band energies (12 atoms, 36 k-points, bands at 90 k-points): 5 s on 16 vCPUs (AMD EPYC).", "Our DFT code, r²SCAN single point with band energies, 2 runs (12 atoms, 36 k-points): 13 s (bands at 32 k-points) and 16 s (bands at 45 k-points) on 4 vCPUs (AMD EPYC).", "Our DFT code, HSE06 single point with band energies (12 atoms, 60 k-points, bands at 4 k-points): 2.5 min on 16 vCPUs (AMD EPYC).", "Our DFT code, r²SCAN single point with band energies (12 atoms, 81 k-points, bands at 4 k-points): 12 s on 4 vCPUs (AMD EPYC).", "Our DFT code, r²SCAN DFPT Γ-point phonons, permittivity and Born charges with their ground state (12 atoms, 96 k-points, further k-points of its own for the field's response): 1.9 min on 16 vCPUs (AMD EPYC).", "pydefect, finite-size charge corrections, 12 runs: 2 to 3 s each on 4 vCPUs (Intel Xeon), summing to 28 s.", "Our DFT code, HSE06 single point of the perfect supercell for the step to the valence-band top (48 atoms, 1 k-point): 20 s on 16 vCPUs (Intel Xeon).", "Our DFT code, HSE06 single point with band edges for the step to the valence-band top (12 atoms, 84 k-points): 31 s on 16 vCPUs (Intel Xeon).", "Its runs, timed or not, include those on the perfect crystal, and the semilocal search for the defect's structures."]}}